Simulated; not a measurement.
{"material": "Cu(111) on TaN-ended Ta₂N(−12−11) (ε-Fe₂N structure)", "family": "metal films on conducting carbides and nitrides", "design": {"metal": "Cu(111)", "substrate": "Ta2N(-12-11):TaN"}, "interface": "Cu(111) on TaN-ended Ta₂N(−12−11) (ε-Fe₂N structure)", "metal_structure": "fcc", "model": "A clean film on a clean face, at 0 K. It is strained to a common cell with at least six of its atoms to a layer, and never to a smaller one or a multiple of that, even where the two lattices match, so it usually meets the face at many different sites. The work of adhesion is the work to part them, or twice the metal's surface energy if that is less. The contact angle follows from it by the Young–Dupré equation.", "method": "r²SCAN+rVV10 with PAW at 450 eV, in the DFT code. The learned potential PET-MAD searched for the face's reconstruction and the film's placing, and DFT relaxed the lowest that it found, with the ceramic's lower half held and the film's outer layers rigid. There is no dipole correction. Each material's crystal and surface energy, and an insulator's band edges, were calculated once beforehand, and aren't among this design's timed runs.", "check_against_measurements": {"summary": "The work of adhesion was compared with published wetting, mostly read at second hand (Samsonov 1980, Xiao 1996, Nicholas 1998, Frage 2002, and others). Nearly all is of liquid drops, whose works were divided by 0.78, the median ratio of the liquids' measured tensions to the calculated surface energies. Only six pairs on these crystals were scored, too few for a verdict. Changes between Ag, Cu, Co and Ni on TiN were 0.89 J/m² off, against 1.68 for predicting none. The one change of substrate was 2.7 J/m² off, against a single doubtful angle for Co on ZrN, so the least change is supported only for a change of metal. On TiN and TiC, Ag, Cu, Co and Sn came out 0.5 to 1.2 J/m² too high. Pairs that reacted in the laboratory or were disputed were left out, though some are allowed here, such as Co on TiC. The angle was not scored, and the height is unchecked. Those six are all on the rock salt structure. Two that were found later, Cu on Mo₂C and Ag on Ti₂SnC, were missed by 0.1 and 0.2 J/m². The second was calculated to wet fully, so its value is just twice silver's surface energy. The other structures are unchecked, as are films of Sb, Bi and compounds.", "properties": {"work of adhesion": {"bar": "missed, with an error in a change of 1.30 J/m² where at most 0.45 was allowed, on 4 independent changes where 8 were needed", "least_change_taken_as_resolved": "1.5 J/m²"}}}, "warnings": ["This face's ending names its highest atoms, or an ionic crystal's highest cation, which needn't make up its whole outer plane."], "work_of_adhesion_J_per_m2": 3.39, "work_to_part_J_per_m2": 3.39, "work_to_part_before_sides_relax_J_per_m2": 3.97, "work_to_part_by_PET_MAD_J_per_m2": 3.0, "given_back_as_sides_relax_J_per_m2": {"film": 0.24, "ceramic": 0.34}, "contact_angle_degrees": 34, "metal_surface_energy_J_per_m2": 1.85, "ceramic_surface_energy_mean_of_both_faces_J_per_m2": 2.78, "first_layer_above_highest_ceramic_atom_angstrom": 2.12, "first_layer_to_nearest_ceramic_atom": {"Cu–Ta": {"least_angstrom": 2.49, "mean_angstrom": 2.66, "film_atoms": 19, "film_atoms_near_the_least": 19, "near_means_within_angstrom": 0.35}, "Cu–N": {"least_angstrom": 2.28, "mean_angstrom": 3.18, "film_atoms": 19, "film_atoms_near_the_least": 1, "near_means_within_angstrom": 0.35}}, "in_the_top_angstrom_of_a_cell_of_the_bare_face": "2 N and 6 Ta", "area_angstrom2": 102.1, "film_principal_strains": [0.0398, -0.0586], "angle_as_laid_between_film_shortest_in_plane_bond_and_face_shortest_repeat_degrees": 8.2, "k_mesh": [3, 2, 1], "crystals": ["Ta₂N is indexed in P-31m, with a = 5.279 Å, c = 4.921 Å, as DFT relaxed it. It started from the Materials Project's entry mp-1079438, which PET-MAD relaxed first."], "structure_relaxed_by_PET_MAD": {"cell_angstrom": [[5.792, 7.075, 0.0], [-8.641, 7.075, 0.0], [0.0, 0.0, 27.623]], "elements": ["Ta", "Ta", "Ta", "Ta", "Ta", "Ta", "N", "N", "N", "N", "Ta", "Ta", "Ta", "Ta", "Ta", "Ta", "N", "N", "Ta", "Ta", "Ta", "Ta", "Ta", "Ta", "N", "N", "N", "N", "Ta", "Ta", "Ta", "Ta", "Ta", "Ta", "N", "N", "Ta", "Ta", "Ta", "Ta", "Ta", "Ta", "N", "N", "N", "N", "Ta", "Ta", "Ta", "Ta", "Ta", "Ta", "N", "N", "Ta", "Ta", "Ta", "Ta", "Ta", "Ta", "N", "N", "N", "N", "Ta", "Ta", "Ta", "Ta", "Ta", "Ta", "N", "N", "Cu", "Cu", "Cu", "Cu", "Cu", "Cu", "Cu", "Cu", "Cu", "Cu", "Cu", "Cu", "Cu", "Cu", "Cu", "Cu", "Cu", "Cu", "Cu", "Cu", "Cu", "Cu", "Cu", "Cu", "Cu", "Cu", "Cu", "Cu", "Cu", "Cu", "Cu", "Cu", "Cu", "Cu", "Cu", "Cu", "Cu", "Cu", "Cu", "Cu", "Cu", "Cu", "Cu", "Cu", "Cu", "Cu", "Cu", "Cu", "Cu", "Cu", "Cu", "Cu", "Cu", "Cu", "Cu", "Cu", "Cu", "Cu", "Cu", "Cu", "Cu", "Cu", "Cu", "Cu", "Cu", "Cu", "Cu", "Cu", "Cu", "Cu", "Cu", "Cu", "Cu", "Cu", "Cu", "Cu"], "positions_angstrom": [[-6.713, 5.463, 13.596], [0.499, 5.504, 13.578], [-1.411, 3.204, 13.629], [-2.828, 10.27, 13.686], [2.372, 7.871, 13.633], [-4.841, 7.769, 13.593], [-1.582, 5.268, 13.378], [-3.026, 12.338, 13.407], [0.321, 7.573, 13.37], [-6.906, 7.572, 13.425], [0.073, 9.692, 13.354], [1.499, 2.654, 13.354], [-3.728, 5.103, 13.346], [3.459, 5.101, 13.403], [-0.357, 0.307, 13.282], [-1.798, 7.381, 13.247], [-1.865, 1.54, 12.371], [-3.313, 8.628, 12.382], [-3.38, 2.765, 11.359], [-4.808, 9.844, 11.372], [-1.474, 5.117, 11.247], [-2.901, 12.191, 11.283], [0.487, 7.506, 11.25], [-6.745, 7.504, 11.271], [0.266, 9.639, 11.186], [1.696, 2.565, 11.184], [-3.603, 4.905, 11.179], [3.612, 4.905, 11.214], [-3.782, 7.058, 10.958], [3.431, 7.053, 10.976], [-1.882, 9.394, 10.972], [-0.446, 2.314, 10.966], [-5.724, 4.686, 10.987], [1.498, 4.688, 10.982], [-7.208, 5.895, 9.96], [0.016, 5.896, 9.947], [-0.046, 0.038, 8.975], [-1.471, 7.113, 8.975], [0.46, 9.472, 8.974], [1.884, 2.397, 8.974], [-3.403, 4.754, 8.974], [3.814, 4.754, 8.974], [-3.608, 6.893, 8.788], [3.608, 6.893, 8.788], [-1.678, 9.251, 8.788], [-0.253, 2.177, 8.788], [-1.838, 11.378, 8.619], [-0.414, 4.303, 8.619], [-5.725, 6.631, 8.619], [1.492, 6.631, 8.619], [-2.381, 1.95, 8.574], [-3.805, 9.024, 8.574], [1.892, 10.266, 7.622], [-5.324, 10.266, 7.622], [-5.412, 4.431, 6.736], [1.805, 4.431, 6.736], [-3.42, 6.739, 6.606], [3.796, 6.739, 6.606], [-1.487, 9.098, 6.606], [-0.062, 2.023, 6.606], [-1.685, 11.241, 6.297], [-0.261, 4.166, 6.297], [-5.561, 6.509, 6.298], [1.656, 6.509, 6.298], [1.37, 8.58, 6.499], [-5.846, 8.58, 6.499], [-2.348, 4.039, 6.504], [-3.772, 11.113, 6.504], [-7.742, 6.339, 6.347], [-0.525, 6.339, 6.347], [5.266, 7.505, 5.5], [-1.951, 7.505, 5.5], [-0.817, 14.844, 15.84], [-1.945, 12.574, 16.08], [2.874, 17.373, 16.213], [1.869, 15.161, 15.977], [-2.578, 16.489, 15.754], [-3.6, 14.276, 15.914], [-4.5, 12.045, 16.047], [0.53, 16.996, 15.242], [-3.878, 18.449, 16.032], [-5.065, 16.105, 15.857], [-6.124, 13.773, 15.915], [-1.262, 18.578, 15.731], [-5.389, 20.308, 15.794], [-6.478, 18.002, 15.698], [-7.561, 15.839, 15.937], [-2.822, 20.667, 16.037], [0.736, 12.928, 15.756], [-9.077, 17.806, 15.741], [-4.307, 22.604, 15.753], [0.356, 15.429, 17.959], [-0.651, 13.234, 17.993], [-1.714, 11.024, 18.088], [2.96, 15.812, 18.076], [-1.203, 17.221, 17.868], [-2.26, 15.017, 17.922], [-3.342, 12.81, 18.064], [1.35, 17.63, 18.046], [-2.659, 19.137, 18.025], [-3.777, 16.881, 17.984], [-4.878, 14.65, 18.002], [-0.168, 19.469, 18.012], [-4.226, 21.004, 17.974], [-5.303, 18.767, 17.968], [-6.339, 16.552, 18.002], [-7.404, 14.332, 18.03], [-6.768, 20.646, 17.967], [-7.832, 18.408, 17.896], [-8.946, 16.183, 17.944], [1.55, 16.159, 20.067], [0.481, 13.925, 20.067], [-0.589, 11.691, 20.067], [-1.658, 9.457, 20.067], [0.036, 18.021, 20.067], [-1.034, 15.787, 20.067], [-2.103, 13.553, 20.067], [-3.173, 11.318, 20.067], [-1.478, 19.883, 20.067], [-2.548, 17.648, 20.067], [-3.618, 15.414, 20.067], [-4.687, 13.18, 20.067], [-2.993, 21.744, 20.067], [-4.062, 19.51, 20.067], [-5.132, 17.276, 20.067], [-6.201, 15.042, 20.067], [-5.577, 21.372, 20.067], [-6.646, 19.138, 20.067], [-7.716, 16.904, 20.067], [-0.885, 14.422, 22.123], [-1.955, 12.187, 22.123], [2.768, 17.028, 22.123], [1.698, 14.794, 22.123], [-2.4, 16.283, 22.123], [-3.469, 14.049, 22.123], [-4.539, 11.815, 22.123], [0.184, 16.656, 22.123], [-3.914, 18.145, 22.123], [-4.984, 15.911, 22.123], [-6.053, 13.677, 22.123], [-1.33, 18.517, 22.123], [-5.428, 20.007, 22.123], [-6.498, 17.773, 22.123], [-7.567, 15.538, 22.123], [-2.845, 20.379, 22.123], [0.629, 12.56, 22.123], [-9.082, 17.4, 22.123], [-4.359, 22.241, 22.123]]}, "structure_relaxed_by_DFT": {"cell_angstrom": [[5.792, 7.075, 0.0], [-8.641, 7.075, 0.0], [0.0, 0.0, 27.623]], "elements": ["Ta", "Ta", "Ta", "Ta", "Ta", "Ta", "N", "N", "N", "N", "Ta", "Ta", "Ta", "Ta", "Ta", "Ta", "N", "N", "Ta", "Ta", "Ta", "Ta", "Ta", "Ta", "N", "N", "N", "N", "Ta", "Ta", "Ta", "Ta", "Ta", "Ta", "N", "N", "Ta", "Ta", "Ta", "Ta", "Ta", "Ta", "N", "N", "N", "N", "Ta", "Ta", "Ta", "Ta", "Ta", "Ta", "N", "N", "Ta", "Ta", "Ta", "Ta", "Ta", "Ta", "N", "N", "N", "N", "Ta", "Ta", "Ta", "Ta", "Ta", "Ta", "N", "N", "Cu", "Cu", "Cu", "Cu", "Cu", "Cu", "Cu", "Cu", "Cu", "Cu", "Cu", "Cu", "Cu", "Cu", "Cu", "Cu", "Cu", "Cu", "Cu", "Cu", "Cu", "Cu", "Cu", "Cu", "Cu", "Cu", "Cu", "Cu", "Cu", "Cu", "Cu", "Cu", "Cu", "Cu", "Cu", "Cu", "Cu", "Cu", "Cu", "Cu", "Cu", "Cu", "Cu", "Cu", "Cu", "Cu", "Cu", "Cu", "Cu", "Cu", "Cu", "Cu", "Cu", "Cu", "Cu", "Cu", "Cu", "Cu", "Cu", "Cu", "Cu", "Cu", "Cu", "Cu", "Cu", "Cu", "Cu", "Cu", "Cu", "Cu", "Cu", "Cu", "Cu", "Cu", "Cu", "Cu"], "positions_angstrom": [[-6.708, 5.463, 13.542], [0.499, 5.496, 13.508], [-1.418, 3.198, 13.593], [-2.794, 10.257, 13.658], [2.376, 7.868, 13.601], [-4.833, 7.756, 13.548], [-1.601, 5.267, 13.369], [-3.03, 12.324, 13.378], [0.317, 7.59, 13.357], [-6.904, 7.592, 13.433], [0.066, 9.699, 13.322], [1.508, 2.664, 13.305], [-3.734, 5.109, 13.293], [3.454, 5.086, 13.362], [-0.34, 0.304, 13.289], [-1.776, 7.373, 13.24], [-1.865, 1.534, 12.36], [-3.308, 8.624, 12.374], [-3.382, 2.772, 11.316], [-4.807, 9.847, 11.327], [-1.465, 5.129, 11.232], [-2.892, 12.187, 11.26], [0.484, 7.502, 11.231], [-6.752, 7.493, 11.25], [0.275, 9.651, 11.171], [1.7, 2.569, 11.172], [-3.61, 4.902, 11.166], [3.606, 4.9, 11.198], [-3.798, 7.059, 10.943], [3.417, 7.053, 10.97], [-1.881, 9.418, 10.965], [-0.45, 2.333, 10.956], [-5.72, 4.683, 10.941], [1.502, 4.685, 10.941], [-7.198, 5.887, 9.949], [0.025, 5.888, 9.937], [-0.046, 0.038, 8.975], [-1.471, 7.113, 8.975], [0.46, 9.472, 8.974], [1.884, 2.397, 8.974], [-3.403, 4.754, 8.974], [3.814, 4.754, 8.974], [-3.608, 6.893, 8.788], [3.608, 6.893, 8.788], [-1.678, 9.251, 8.788], [-0.253, 2.177, 8.788], [-1.838, 11.378, 8.619], [-0.414, 4.303, 8.619], [-5.725, 6.631, 8.619], [1.492, 6.631, 8.619], [-2.381, 1.95, 8.574], [-3.805, 9.024, 8.574], [1.892, 10.266, 7.622], [-5.324, 10.266, 7.622], [-5.412, 4.431, 6.736], [1.805, 4.431, 6.736], [-3.42, 6.739, 6.606], [3.796, 6.739, 6.606], [-1.487, 9.098, 6.606], [-0.062, 2.023, 6.606], [-1.685, 11.241, 6.297], [-0.261, 4.166, 6.297], [-5.561, 6.509, 6.298], [1.656, 6.509, 6.298], [1.37, 8.58, 6.499], [-5.846, 8.58, 6.499], [-2.348, 4.039, 6.504], [-3.772, 11.113, 6.504], [-7.742, 6.339, 6.347], [-0.525, 6.339, 6.347], [5.266, 7.505, 5.5], [-1.951, 7.505, 5.5], [-0.864, 14.828, 15.691], [-1.975, 12.605, 15.983], [2.85, 17.404, 16.145], [1.878, 15.173, 15.895], [-2.609, 16.48, 15.667], [-3.646, 14.282, 15.841], [-4.522, 12.051, 15.966], [0.507, 16.987, 15.226], [-3.871, 18.463, 15.959], [-5.096, 16.119, 15.781], [-6.151, 13.763, 15.845], [-1.28, 18.578, 15.615], [-5.387, 20.33, 15.699], [-6.485, 18.026, 15.637], [-7.565, 15.862, 15.856], [-2.841, 20.682, 15.926], [0.729, 12.94, 15.669], [-9.104, 17.835, 15.667], [-4.315, 22.64, 15.663], [0.339, 15.427, 17.832], [-0.657, 13.231, 17.886], [-1.722, 11.026, 17.988], [2.953, 15.821, 17.982], [-1.215, 17.221, 17.759], [-2.272, 15.012, 17.823], [-3.361, 12.806, 17.97], [1.331, 17.626, 17.956], [-2.66, 19.143, 17.93], [-3.79, 16.882, 17.896], [-4.894, 14.655, 17.918], [-0.18, 19.468, 17.921], [-4.235, 21.009, 17.874], [-5.31, 18.774, 17.87], [-6.351, 16.554, 17.919], [-7.421, 14.334, 17.926], [-6.773, 20.65, 17.872], [-7.84, 18.412, 17.815], [-8.953, 16.188, 17.851], [1.531, 16.173, 19.962], [0.461, 13.939, 19.962], [-0.608, 11.705, 19.962], [-1.678, 9.471, 19.962], [0.017, 18.035, 19.962], [-1.053, 15.801, 19.962], [-2.122, 13.567, 19.962], [-3.192, 11.333, 19.962], [-1.498, 19.897, 19.962], [-2.567, 17.663, 19.962], [-3.637, 15.429, 19.962], [-4.706, 13.195, 19.962], [-3.012, 21.759, 19.962], [-4.082, 19.525, 19.962], [-5.151, 17.29, 19.962], [-6.22, 15.056, 19.962], [-5.596, 21.386, 19.962], [-6.665, 19.152, 19.962], [-7.735, 16.918, 19.962], [-0.905, 14.436, 22.018], [-1.974, 12.202, 22.018], [2.749, 17.042, 22.018], [1.679, 14.808, 22.018], [-2.419, 16.298, 22.018], [-3.488, 14.063, 22.018], [-4.558, 11.829, 22.018], [0.165, 16.67, 22.018], [-3.933, 18.159, 22.018], [-5.003, 15.925, 22.018], [-6.072, 13.691, 22.018], [-1.35, 18.532, 22.018], [-5.448, 20.021, 22.018], [-6.517, 17.787, 22.018], [-7.586, 15.553, 22.018], [-2.864, 20.393, 22.018], [0.61, 12.574, 22.018], [-9.101, 17.415, 22.018], [-4.378, 22.255, 22.018]]}, "run_times": ["search of a film's placings with PET-MAD (148 atoms): 76 s on 16 vCPUs (AMD EPYC).", "r²SCAN+rVV10 relaxation of a slab, 5 runs (72 to 148 atoms): 59 to 629 s each on 16 vCPUs (AMD EPYC, Intel Xeon)."]}